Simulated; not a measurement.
{"formula": "La4PtAu", "space_group": "P2_1/m", "property": "Mössbauer parameters", "of": {"nucleus": "197Au"}, "method": {"name": "r²SCAN", "program": "dft", "known_error": "Those of linear gold(I) were 11 to 38% too small, and those of square-planar gold(III) up to 1.9 mm/s off, most of all where the measured one is near zero. These runs use the DFT code's usual PAW data, as the ground state did."}, "notes": ["The hyperfine field rests on the calculated magnetic order, leaves out its orbital and dipolar parts, which can be as large, and isn't given as a value. It has hardly been tested at this nucleus, and may be several times off.", "Spin–orbit coupling is left out, which can move the gradients at and beside Pt and Au. In our tests it moved some heavy elements' by next to nothing, and Bi's in Bi₂Se₃ by over half.", "The gradients are those of the magnetic state, whose order, uneven filling of the orbitals or slight distortion can give a site a gradient or an asymmetry that the structure's symmetry forbids.", "The line was fitted to shifts from −1.47 to +2.45 mm/s, so one outside that range may be further off."], "caution": "The crystal's structure or ground state is in some doubt; see the notes after the results.", "structure": {"cell": {"a": 6.667, "b": 7.353, "c": 8.121, "beta": 107.91}, "sites": [["La", "2e", 0.0675, 0.25, 0.4012], ["La", "2e", 0.0686, 0.25, 0.8825], ["La", "4f", 0.4945, 0.0018, 0.2596], ["Pt", "2e", 0.7229, 0.25, 0.5554], ["Au", "2e", 0.7192, 0.25, 0.0556]], "relaxed_in": "r²SCAN", "starting_structure": "a calculated one from the Alexandria database"}, "values": {"sites": {"Au": {"isomer_shift_mm_per_s": null, "quadrupole_splitting_mm_per_s": 3.22, "Vzz_1e21_V_per_m2": 29.4, "asymmetry": 0.43, "Vzz_axis": "along c", "contact_hyperfine_field_T": null}}}, "ground_state": {"method": "r²SCAN", "program": "dft", "energy_above_hull_meV_per_atom": 36, "magnetic_order": "antiferromagnetic"}, "notes_on_the_results": {"notes": ["The parameters are for atoms at rest. Velocities are for the γ ray of 77.3 keV. The splitting has the sign of eQVzz, for the ground level's tabulated quadrupole moment Q of +547 mb (Stone, IAEA, INDC(NDS)-0833, 2021).", "At Au the isomer shift comes out as +7.80 mm/s.", "At Au the calculation gives a contact hyperfine field of size 34.7 T.", "The isomer shift is against a source in Pt, from the density at the nucleus by a straight line that is fitted to the measured shifts of 12 sites. It misses those by nearly a fifth of their range, so the shift isn't given as a value.", "The remaining notes are on the crystal's structure and ground state.", "Only some starts reach its moments, and DFT often gives such a metal moments that the real one lacks, so this one's may not be real."]}, "run_times": {"this_property": ["r²SCAN single point with electric field gradients (12 atoms, 480 k-points, spin-polarised): 14 min on 16 vCPUs (Intel Xeon).", "r²SCAN single point with electric field gradients on a coarser k-mesh as a check (12 atoms, 252 k-points, spin-polarised): 4.7 min on 16 vCPUs (Intel Xeon).", "Together these used 4.9 vCPU-hours."]}}